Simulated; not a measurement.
{"formula": "C3H7ClN6", "space_group": "C2/m", "property": "Bader charges", "method": {"name": "r²SCAN+rVV10, with Bader's analysis of the density", "program": "our DFT code", "known_error": "In our tests on over 100 crystals, our DFT code's and VASP's mean charges of an element differed by 0.01 e in the median, and by about 0.3 e at most, in perchlorates, where our DFT code's match a calculation with all the electrons."}, "notes": ["Sites are numbered by element in the order of the structure's list, and are given only where an element's atoms differ by 0.05 e or more.", "A Bader charge is not an oxidation state: in a salt it's usually smaller, and in an alloy it also counts how the atoms share the space.", "Our own script averages the atoms' charges, and gives any maximum of the density on a bond between two like atoms of a non-metal or metalloid to those atoms.", "The remaining notes are on the crystal's structure and ground state.", "In a crystal of molecules, the gap in r²SCAN+rVV10 was typically 35 to 45% narrower than by G₀W₀ in our tests."], "values": {"mean_charges_e": {"C": 1.75, "H": 0.5, "N": -1.33, "Cl": -0.78}, "charges_of_unlike_sites_e": {"C1": 1.72, "C2": 1.78, "C3": 1.76}, "mean_basin_volumes_Å3": {"C": 4.3, "H": 2.9, "N": 14.8, "Cl": 35.4}}, "structure": {"cell": {"a": 12.207, "b": 17.001, "c": 8.387, "beta": 132.18}, "sites": [["C", "8j", 0.0214, 0.193, 0.2282], ["C", "8j", 0.0645, 0.3096, 0.7584], ["C", "8j", 0.1382, 0.3049, 0.263], ["H", "8j", 0.0727, 0.0867, 0.8114], ["H", "8j", 0.0644, 0.406, 0.3036], ["H", "8j", 0.0926, 0.0833, 0.2428], ["H", "8j", 0.1496, 0.4116, 0.7534], ["H", "8j", 0.1956, 0.1856, 0.7366], ["H", "8j", 0.232, 0.3252, 0.763], ["H", "8j", 0.2324, 0.4033, 0.2598], ["N", "8j", 0.0084, 0.1154, 0.207], ["N", "8j", 0.0412, 0.3477, 0.2582], ["N", "8j", 0.0771, 0.2319, 0.7765], ["N", "8j", 0.1308, 0.227, 0.2495], ["N", "8j", 0.1526, 0.352, 0.7537], ["N", "8j", 0.2392, 0.3439, 0.2807], ["Cl", "4i", 0.2612, 0, 0.9224], ["Cl", "4i", 0.3074, 0, 0.4601]], "relaxed_in": "r²SCAN+rVV10", "starting_structure": "a measured one from the Crystallography Open Database"}, "ground_state": {"method": "r²SCAN+rVV10", "program": "our DFT code", "energy_above_hull_meV_per_atom": 16, "magnetic_order": "none"}, "notes_on_the_results": {"notes": ["The basins leave out 3% of the cell, where the density is under 0.001 electrons per bohr³."]}, "run_times": {"this_property": ["Our DFT code, r²SCAN+rVV10 single point with Bader charges (68 atoms, 72 k-points): 48 s on 16 vCPUs (Intel Xeon)."]}}